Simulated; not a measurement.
{"formula": "Zn4BeS5", "space_group": "I-4m2", "property": "surface energy and band edges", "of": {"face": "(1 0 1)", "terminations": ["Zn, with S at 0.19 Å, Zn at 0.77 Å, S at 0.96 Å and Zn at 1.46 Å beneath it as cut", "S, with Be at 0.15 Å beneath it as cut"]}, "method": {"name": "r²SCAN on a slab", "program": "dft"}, "notes": ["The cut breaks 8.0 Zn–S (2.32 to 2.33 Å) and 2.0 Be–S (2.17 Å) bonds per nm², for the two new faces together.", "The slab's two sides differ, so its energy and stress are their means, and any pair of numbers is in the order of the terminations.", "The slab is bare and stoichiometric. A learned potential (PET-OMat) chose its cut.", "The remaining notes are on the crystal's structure and ground state.", "The gap in r²SCAN is typically 20 to 30% too narrow, by our tests."], "caution": "Some of these results are doubtful; see the notes after them.", "values": {"mean_surface_energy_J_per_m2": null, "ionisation_energy_eV": null, "electron_affinity_eV": null}, "structure": {"cell": {"a": 3.726, "c": 26.625}, "sites": [["Zn", "4e", 0, 0, 0.1981], ["Zn", "4e", 0, 0, 0.4057], ["Be", "2a", 0, 0, 0], ["S", "2c", 0, 0.5, 0.25], ["S", "4f", 0, 0.5, 0.042], ["S", "4f", 0, 0.5, 0.6462]], "relaxed_in": "r²SCAN", "starting_structure": "a calculated one, made by putting other elements into a structure from the Materials Project or the Crystallography Open Database and relaxing it with the learned potential PET-OMat", "slab": {"atoms": 50, "thickness_A": 18.5, "surface_cell": {"a": 3.73, "b": 13.57, "gamma": 97.9}}}, "ground_state": {"method": "r²SCAN", "program": "dft", "energy_above_hull_meV_per_atom": 22, "magnetic_order": "none"}, "notes_on_the_results": {"notes": ["As cut, the slab has an electric field inside, from a polar cut or from charge that passes between its sides, and it wasn't relaxed. Another termination of this face needn't have one. Such a field tilts a slab's levels, and makes its energy depend on its thickness. So its figures are unreliable, and none is given as a value."], "on_the_method": {"known_error": "None applies, since it gives no value."}}, "run_times": {"this_property": ["The learned potential PET-OMat, first guess at the structure, which DFT may not use (10 atoms): 8 s on 4 vCPUs (AMD EPYC).", "The learned potential PET-OMat, screening and relaxations of candidate slabs, 4 runs (at most 128 atoms): from 47 s (1 face) to 3.9 min (14 faces) on 16 vCPUs, summing to 6.8 min.", "r²SCAN relaxation in a fixed cell (60 atoms, 4 k-points, cell with vacuum, 4 steps): 2.1 min on 4 vCPUs (Intel Xeon Platinum 8259CL).", "r²SCAN single point (60 atoms, 8 k-points, cell with vacuum): 4 s on one H100 GPU.", "r²SCAN single point, 3 runs (10 atoms): from 9 s (104 k-points) to 28 s (84 k-points) on 4 vCPUs, summing to 50 s.", "r²SCAN relaxation in a fixed cell, 5 runs (cell with vacuum): from 13 s (20 atoms, 16 k-points, 4 steps) to 60 s (90 atoms, 4 k-points, 5 steps) on 16 vCPUs (Intel Xeon), summing to 3.3 min.", "r²SCAN single point, 9 runs: from 15 s (60 atoms, 3 k-points, cell with vacuum) to 3.5 min (50 atoms, 60 k-points, cell with vacuum) on 16 vCPUs, summing to 11 min.", "r²SCAN single point, 5 runs: from 8 s (20 atoms, 9 k-points, cell with vacuum) to 33 s (60 atoms, 4 k-points, cell with vacuum) on 4 vCPUs, summing to 1.7 min.", "r²SCAN single point with band energies, 3 runs (cell with vacuum): from 43 s (40 atoms, 16 k-points, bands at 28 k-points) to 2.6 min (90 atoms, 8 k-points, bands at 13 k-points) on 16 vCPUs (Intel Xeon), summing to 5.4 min.", "r²SCAN single point with band energies, 2 runs (10 atoms, bands at 1 k-point): 4 s (49 k-points) and 6 s (25 k-points) on 4 vCPUs.", "HSE06 single point with band energies (10 atoms, 25 k-points, bands at 3 k-points): 11 s on 16 vCPUs (Intel Xeon).", "HSE06 single point, 3 runs (cell with vacuum): from 23 s (20 atoms, 9 k-points) to 2.4 min (60 atoms, 4 k-points) on 16 vCPUs, summing to 5.2 min.", "Together these used 8.9 vCPU-hours and 4 s of an H100.", "These runs were for 5 cuts of its faces together."]}}